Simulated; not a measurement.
{"formula": "SbH3SO4F6", "space_group": "P-1", "property": "band gap", "method": {"name": "HSE06, without phonons or spin–orbit coupling, but for the values that name the coupling", "program": "dft", "known_error": "In our tests on crystals of molecules or rare-gas atoms, HSE06's gap was 2 to 4.6 eV narrower than our G₀W₀'s and 3.8 narrower than one measured band gap, though 0.3 above one edge of absorption."}, "notes": ["The change that spin–orbit coupling makes to the gap is from HSE06 made self-consistent with it.", "Coordinates of k are in the reciprocal axes of the conventional cell."], "values": {"band_gap_eV": 6.77, "gap_type": "indirect", "valence_top_at": "zone-boundary point k = (0.5, 0, 0)", "conduction_bottom_at": "Γ", "least_direct_gap_eV": 6.82, "least_direct_gap_at": "Γ", "band_gap_with_spin_orbit_eV": 6.78, "least_direct_gap_with_spin_orbit_eV": 6.82}, "structure": {"cell": {"a": 4.958, "b": 7.676, "c": 9.418, "alpha": 87.33, "beta": 74.43, "gamma": 88.75}, "sites": [["Sb", "2i", 0.163, 0.2496, 0.3233], ["H", "2i", 0.1682, 0.0151, 0.8358], ["H", "2i", 0.1756, 0.4712, 0.8452], ["H", "2i", 0.4273, 0.7231, 0.4126], ["S", "2i", 0.4219, 0.24, 0.8187], ["O", "2i", 0.1948, 0.113, 0.8978], ["O", "2i", 0.3063, 0.8001, 0.1698], ["O", "2i", 0.3188, 0.4118, 0.8895], ["O", "2i", 0.3895, 0.2524, 0.6619], ["F", "2i", 0.0462, 0.4508, 0.2256], ["F", "2i", 0.12, 0.8776, 0.7306], ["F", "2i", 0.1106, 0.6898, 0.5012], ["F", "2i", 0.2724, 0.0518, 0.4186], ["F", "2i", 0.4249, 0.3894, 0.3762], ["F", "2i", 0.4213, 0.1966, 0.1445]], "relaxed_in": "r²SCAN+rVV10", "starting_structure": "a measured one, of the deuterated compound, from the Crystallography Open Database"}, "ground_state": {"method": "r²SCAN+rVV10", "program": "dft", "energy_above_hull_meV_per_atom": 0, "band_gap_eV": 5.47, "band_gap_with_spin_orbit_eV": 5.48, "magnetic_order": "none"}, "notes_on_the_results": {"notes": ["The remaining notes are on the crystal's structure and ground state.", "Its volume ends 7% smaller than in the measured structure from which it began. The calculation leaves out thermal and zero-point expansion."]}, "run_times": {"this_property": ["HSE06 single point with band energies, 2 runs (30 atoms, 16 k-points): 20 s (bands at 2 k-points) and 21 s (bands at 6 k-points) on 16 vCPUs (AMD EPYC).", "HSE06+SOC single point with band energies (30 atoms, 16 k-points, bands at 2 k-points): 1.7 min on 32 vCPUs (AMD EPYC).", "Together these used 65 vCPU-minutes."]}}